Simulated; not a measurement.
{"formula": "CsRbCa2Sb2", "space_group": "P4mm", "property": "spin–orbit splittings at the band edges", "method": {"name": "r²SCAN with spin–orbit coupling", "program": "dft", "known_error": "In our tests on 11 semiconductors with no atom heavier than tellurium, r²SCAN's split-off energies were typically 5% under the measured ones (in Carrier and Wei, arXiv:cond-mat/0403409), while its gaps are usually too narrow, and its spin splittings have had only one test against measurement (Sakano et al., arXiv:1205.3005)."}, "notes": ["The bands, and so the gap, were made self-consistent with spin–orbit coupling, with no atom moved.", "The remaining notes are on the crystal's structure and ground state.", "The gap in r²SCAN+rVV10 is typically 20 to 30% too narrow, by our tests."], "values": {"r²SCAN_gap_without_the_coupling_eV": 2.03, "r²SCAN_gap_with_the_coupling_eV": 1.95, "valence_top_at": "Z", "conduction_bottom_at": "M", "valence_spin_splitting_meV": 0, "valence_spin_splitting_coefficient_α_eV_Å": "under 0.05", "conduction_spin_splitting_meV": 0, "conduction_spin_splitting_coefficient_α_eV_Å": "under 0.05"}, "structure": {"cell": {"a": 5.386, "c": 8.591}, "sites": [["Cs", "1a", 0, 0, 0], ["Rb", "1b", 0.5, 0.5, 0.2697], ["Ca", "2c", 0.5, 0, 0.6333], ["Sb", "1a", 0, 0, 0.4424], ["Sb", "1b", 0.5, 0.5, 0.8256]], "relaxed_in": "r²SCAN+rVV10", "starting_structure": "a calculated one from the Open Quantum Materials Database"}, "ground_state": {"method": "r²SCAN+rVV10", "program": "dft", "energy_above_hull_meV_per_atom": 4, "magnetic_order": "none"}, "notes_on_the_results": {"notes": ["Without the coupling, neither edge is a threefold level that lies clear of the other bands, so no split-off energy is given.", "Spins at the valence edge: the band's two branches lie within 1 meV of each other. Near Z they have no splitting that is linear in k, or one with a coefficient under 0.05 eV Å.", "Spins at the conduction edge: the band's two branches lie within 1 meV of each other. Near M they have no splitting that is linear in k, or one with a coefficient under 0.05 eV Å. The fit gives about 0.028, which is too small to be resolved here."]}, "run_times": {"this_property": ["r²SCAN single point, 2 runs (6 atoms): 9 s (36 k-points) and 12 s (150 k-points) on 4 vCPUs (Intel Xeon).", "r²SCAN single point with band energies, 3 runs (6 atoms, 36 k-points): from 8 s (bands at 14 k-points) to 22 s (bands at 47 k-points) on 4 vCPUs (Intel Xeon), summing to 41 s.", "r²SCAN+SOC single point with band energies (6 atoms, 36 k-points, with a search for the band edges over many further k-points): 39 s on 16 vCPUs (Intel Xeon).", "Together these used 15 vCPU-minutes."]}}